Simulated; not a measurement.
{"formula": "Ba2Zn3", "space_group": "Cmce", "property": "plasma frequency and Fermi velocity", "method": {"name": "r²SCAN", "program": "The DFT code and BoltzTraP2 26.3.1", "known_error": "In our tests on 28 metals, its plasma frequencies missed the measured ones by 13% in the median and were mostly too high, most of all in the magnets Fe and FeSn, at 1.7 and 2.6 times the measured."}, "notes": ["BoltzTraP2 interpolated the bands from 918 irreducible k-points. The sums over the Fermi surface are at 300 K, without spin–orbit coupling. The plasma frequency is Drude's, unscreened. All electrons are taken to have one mean free path λ, which isn't calculated. Correlations that make electrons heavier are left out."], "caution": "The crystal's structure or ground state is in some doubt; see the notes after the results.", "structure": {"cell": {"a": 5.376, "b": 11.822, "c": 8.862}, "sites": [["Ba", "8f", 0, 0.1662, 0.4004], ["Zn", "4a", 0, 0, 0], ["Zn", "8e", 0.25, 0.4188, 0.25]], "relaxed_in": "r²SCAN", "starting_structure": "a calculated one from the Alexandria database"}, "values": {"plasma_frequency_eV": 2.97, "rms_fermi_velocity_1e5_m_per_s": 3.53, "resistivity_times_mean_free_path_1e-16_ohm_m2": 21.5, "lowest_plasma_frequency_eV": 2.43, "highest_plasma_frequency_eV": 3.77, "resistivity_times_mean_free_path_along_best_axis_1e-16_ohm_m2": 14.8, "resistivity_times_mean_free_path_along_worst_axis_1e-16_ohm_m2": 29.7}, "ground_state": {"method": "r²SCAN", "program": "dft", "energy_above_hull_meV_per_atom": 62, "magnetic_order": "none"}, "notes_on_the_results": {"notes": ["The plasma frequency is 3.77 eV along a, 2.54 along c and 2.43 along b, with a root mean square of 2.97. On their own k-mesh, these sums have 0.76 states per eV and atom at the Fermi level.", "The resistivity times λ is 14.8 × 10⁻¹⁶ Ω m² along a, 26.3 along c and 29.7 along b, with a harmonic mean of 21.5.", "The remaining notes are on the crystal's structure and ground state.", "The crystal lies 62 meV per atom above another structure of this formula, one from Alexandria in space group Immm."]}, "run_times": {"this_property": ["r²SCAN single point with band energies, 7 runs (10 atoms, 192 k-points): from 12 s (bands at 144 k-points) to 66 s (bands at 918 k-points) on 16 vCPUs (Intel Xeon), summing to 3.7 min.", "BoltzTraP2, band interpolation and Boltzmann transport, 4 runs (10 atoms, 7 bands): from 3 s (66 irreducible k-points) to 8 s (918 irreducible k-points) on 4 vCPUs (AMD EPYC), summing to 17 s.", "Together these used 60 vCPU-minutes."]}}